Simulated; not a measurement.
{"formula": "La3UO6Cl3", "space_group": "P6_3/m", "property": "lattice thermal conductivity", "of": {"temperature_K": 600}, "method": {"name": "the phonons' Boltzmann equation with three-phonon, four-phonon and isotope scattering, and wave-like tunnelling between branches, on forces from r²SCAN", "program": "The DFT code, phono3py 4.13 and FourPhonon 1.3, with our own scripts for the force constants", "known_error": "In our test of r²SCAN near 300 K on 7 crystals with such strongly damped phonons, it was typically a factor of 1.4 from the measured value, and mostly too low."}, "notes": ["The crystal is taken as perfectly ordered, and any mixing of its elements on one kind of site, as in a solid solution, would usually lower the conductivity, and greatly if their masses differ widely.", "The conductivity is a mean over directions, for the perfect lattice as it is at 0 K, whether or not that survives to this temperature.", "The force constants were fitted to the forces in 54 randomly displaced supercells, with Born charges found by perturbation theory with r²SCAN.", "The strongest bonds set the cubic forces' share, which says little of a loosely held atom.", "The carriers' medians are weighted by the heat that each mode carries, and that of the free path needn't be the product of the other two. These medians follow whichever modes still carry the heat, so more scattering can raise them.", "The carriers' speed along a direction is only its part that way, and the figures that name no direction are of the mean.", "Branches are counted from the lowest at each wavevector.", "The phonons' mesh has 225 wavevectors, and a listed mode's share of the heat is that of all its equivalent wavevectors together. The modes nearest Γ also stand for the longer waves that the mesh misses, so their shares, and those of the lowest frequencies, depend on the mesh.", "Tunnelling between branches is in the conductivity, and is left out of the shares of the heat and of the medians.", "Wavevectors q are in the reciprocal axes of the conventional cell.", "The vibrations are calculated without spin–orbit coupling, which can shift them with such heavy atoms.", "The remaining notes are on the crystal's structure and ground state.", "Where empty 5f levels set the gap, that in r²SCAN can be far narrower than a hybrid functional's, and we haven't tested it against measurement.", "With spin–orbit coupling a gap in r²SCAN is usually too narrow, so it needn't be nearer the real one than the gap without."], "caution": "Some of these results are doubtful; see the notes after them.", "values": {"conductivity_W_per_m_K": 1.1, "conductivity_by_axis_W_per_m_K": {"a": 0.77, "b": 0.77, "c": 1.7}, "isotopically_pure_conductivity_W_per_m_K": 1.1, "conductivity_in_100_nm_grains_W_per_m_K": 1.0, "conductivity_by_axis_within_one_100_nm_grain_W_per_m_K": {"a": 0.72, "b": 0.72, "c": 1.6}, "frequency_below_which_heat_is_carried_in_100_nm_grains_cm-1": {"50%": 56, "90%": 424}, "percent_of_heat_by_the_lowest_three_branches_in_100_nm_grains": 52, "lattice_thermal_diffusivity_mm2_per_s": 0.46, "isochoric_heat_capacity_MJ_per_m3_K": 2.32, "heat_carriers": {"median_free_path_nm": 6.4, "median_speed_km_per_s": 2.2, "median_lifetime_ps": 2.8, "percent_of_heat_capacity_that_carries_half_the_heat": 0.71}, "heat_carriers_along_the_best_direction": {"median_speed_km_per_s": 1.8, "median_lifetime_ps": 1.7, "percent_of_heat_capacity_that_carries_half_the_heat": 1.2}, "heat_carriers_along_the_worst_direction": {"median_speed_km_per_s": 1.5, "median_lifetime_ps": 3.6, "percent_of_heat_capacity_that_carries_half_the_heat": 0.23}, "frequency_below_which_heat_is_carried_cm-1": {"50%": 46, "90%": 410}, "percent_of_heat_by_frequency_cm-1": {"0 to 50": 54, "50 to 100": 15, "100 to 150": 6, "150 to 200": 3, "200 to 250": 4, "250 to 300": 1, "300 to 350": 2, "350 to 400": 3, "400 to 450": 5, "450 to 500": 3, "over 500": 4}, "percent_of_heat_by_branch": {"1": 16, "2": 23, "3": 18, "4": 1, "5": 5, "6": 2, "7 to 78": 34}, "modes_that_carry_the_most_heat": [{"branch": 3, "at": "q = (0, 0, 1/9)", "equivalent_wavevectors": 2, "frequency_cm-1": 35, "speed_km_per_s": 5.2, "lifetime_ps": 11, "percent_of_heat": 6.2}, {"branch": 2, "at": "q = (1/5, 0, 1/9)", "equivalent_wavevectors": 12, "frequency_cm-1": 30, "speed_km_per_s": 2.7, "lifetime_ps": 6.7, "percent_of_heat": 5.8}, {"branch": 3, "at": "q = (1/5, 0, 1/9)", "equivalent_wavevectors": 12, "frequency_cm-1": 46, "speed_km_per_s": 4.0, "lifetime_ps": 2.8, "percent_of_heat": 5.5}, {"branch": 2, "at": "q = (1/5, 0, 0)", "equivalent_wavevectors": 6, "frequency_cm-1": 20, "speed_km_per_s": 2.4, "lifetime_ps": 13, "percent_of_heat": 5.5}, {"branch": 3, "at": "q = (1/5, 0, 0)", "equivalent_wavevectors": 6, "frequency_cm-1": 35, "speed_km_per_s": 3.9, "lifetime_ps": 3.8, "percent_of_heat": 4.4}, {"branch": 1, "at": "q = (1/5, 0, 1/9)", "equivalent_wavevectors": 12, "frequency_cm-1": 24, "speed_km_per_s": 2.2, "lifetime_ps": 6.9, "percent_of_heat": 4.0}, {"branch": 1, "at": "q = (1/5, 0, 0)", "equivalent_wavevectors": 6, "frequency_cm-1": 18, "speed_km_per_s": 2.2, "lifetime_ps": 11, "percent_of_heat": 4.0}, {"branch": 1, "at": "q = (0, 0, 1/9)", "equivalent_wavevectors": 2, "frequency_cm-1": 17, "speed_km_per_s": 2.5, "lifetime_ps": 19, "percent_of_heat": 2.5}], "heat_capacity_weighted_anharmonic_linewidth_percent_of_frequency": 6.5, "cubic_forces_at_classical_thermal_displacements_percent_of_harmonic": 19, "four_phonon_percent_of_heat_carrying_phonons_scattering": 13, "tunnelling_percent_of_conductivity": 41}, "structure": {"cell": {"a": 9.564, "c": 5.632}, "sites": [["La", "6h", 0.405, 0.0898, 0.25], ["U", "2c", "1/3", "2/3", 0.25], ["O", "12i", 0.1531, 0.5193, 0.0095], ["Cl", "6h", 0.0578, 0.8075, 0.25]], "relaxed_in": "r²SCAN", "starting_structure": "a calculated one from the Materials Project"}, "ground_state": {"method": "r²SCAN", "program": "dft", "energy_above_hull_meV_per_atom": 0, "magnetic_order": "none"}, "notes_on_the_results": {"notes": ["The conductivity would be 9% higher without four-phonon scattering, and unchanged in the relaxation-time approximation.", "Our own correction for the longest sound waves, which phono3py's mesh samples poorly, gives 9% of the conductivity.", "The grains' walls are taken to scatter every phonon. The conductivity in grains includes 0.45 W/(m K) of tunnelling, which was calculated again with the walls' scattering added to the modes' widths. The values by axis within one grain include tunnelling.", "Tunnelling isn't calculated again for the mean values without four-phonon scattering and with one isotope of each element, but is held at 0.45 W/(m K).", "By the fitted force constants, the lowest optical mode at Γ is 73 cm⁻¹, moving the atoms mostly perpendicular to c, with 46% of its kinetic energy on La and 46% on U; and the lowest mode of the waves that double the cell, at M, is 36 cm⁻¹, moving the atoms mostly perpendicular to c, with 47% of its kinetic energy on La and 39% on U. Under 40 cm⁻¹ the fit can be off by tens of cm⁻¹, and can hide a weak instability. A mode can be low because its atoms are heavy, so these shares needn't show which atom is held most loosely.", "At 600 K its phonons are strongly damped. Heat then also shifts their frequencies, which is left out, and can change the value by a third or more.", "A separate calculation of its harmonic spectrum, by frozen waves, found no imaginary mode at its own wavevectors."]}, "run_times": {"this_property": ["Drawing of randomly displaced supercells: 2 s on 4 vCPUs (AMD EPYC).", "r²SCAN single point, 58 runs: from 12 s (78 atoms, 3 k-points) to 90 s (130 atoms, 9 k-points) on 16 vCPUs (AMD EPYC), summing to 35 min.", "r²SCAN DFPT permittivity and Born charges with their ground state (26 atoms, 45 k-points, 96-point k-mesh for the field's response in a reduced basis): 5.2 min on 16 vCPUs (AMD EPYC).", "phono3py and FourPhonon, phonon Boltzmann transport with three-phonon scattering and randomly sampled four-phonon processes, after a fit of force constants to given forces (26 atoms, 225 three-phonon q-points): 4.1 min on 16 vCPUs (AMD EPYC).", "Together these used 12 vCPU-hours."]}}